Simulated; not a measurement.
{"formula": "Li5AtCl4", "space_group": "P3m1", "property": "spin–orbit splittings at the band edges", "method": {"name": "r²SCAN with spin–orbit coupling", "program": "dft", "known_error": "In our tests on 11 semiconductors with no atom heavier than tellurium, r²SCAN's split-off energies were typically 5% under the measured ones (in Carrier and Wei, arXiv:cond-mat/0403409), while its gaps are usually too narrow, and its spin splittings have had only one test against measurement (Sakano et al., arXiv:1205.3005)."}, "notes": ["The bands, and so the gap, were made self-consistent with spin–orbit coupling, with no atom moved.", "The remaining notes are on the crystal's structure and ground state.", "Nearly all the compounds of At from which the hull is built are copies of like elements' compounds, so a missing competing phase is likelier than usual.", "Spin–orbit coupling, left out unless a result names it, is strong in At. In our r²SCAN tests it raised four astatides' formation energies by 0.2 eV per At atom, lowered KAtF₄'s by as much, and narrowed the astatides' gaps by up to 0.9 eV.", "The gap in r²SCAN is typically 20 to 30% too narrow, by our tests.", "With spin–orbit coupling a gap in r²SCAN is usually too narrow, so it needn't be nearer the real one than the gap without."], "values": {"r²SCAN_gap_without_the_coupling_eV": 2.82, "r²SCAN_gap_with_the_coupling_eV": 1.88, "valence_top_at": "Γ", "conduction_bottom_at": "Γ", "valence_spin_splitting_meV": 0, "valence_spin_splitting_coefficient_α_eV_Å": "under 0.05", "conduction_spin_splitting_meV": 2, "conduction_spin_splitting_coefficient_α_eV_Å": 0.13}, "structure": {"cell": {"a": 4.096, "c": 32.189}, "sites": [["Li", "1a", 0, 0, 0], ["Li", "1a", 0, 0, 0.1836], ["Li", "1a", 0, 0, 0.3677], ["Li", "1a", 0, 0, 0.5518], ["Li", "1a", 0, 0, 0.7762], ["Li", "1b", "1/3", "2/3", 0.0915], ["Li", "1b", "1/3", "2/3", 0.2756], ["Li", "1b", "1/3", "2/3", 0.4598], ["Li", "1b", "1/3", "2/3", 0.6433], ["Li", "1b", "1/3", "2/3", 0.8671], ["At", "1a", 0, 0, 0.6852], ["At", "1a", 0, 0, 0.9089], ["Cl", "1a", 0, 0, 0.1099], ["Cl", "1a", 0, 0, 0.2941], ["Cl", "1a", 0, 0, 0.4782], ["Cl", "1b", "1/3", "2/3", 0.0179], ["Cl", "1b", "1/3", "2/3", 0.202], ["Cl", "1b", "1/3", "2/3", 0.3861], ["Cl", "1b", "1/3", "2/3", 0.5703], ["Cl", "1b", "1/3", "2/3", 0.7942]], "relaxed_in": "r²SCAN", "starting_structure": "a guess, made by putting other elements into another crystal's structure, with its cell estimated from like compounds, by learned potentials and a fit to DFT's volumes"}, "ground_state": {"method": "r²SCAN", "program": "dft", "energy_above_hull_meV_per_atom": 39, "magnetic_order": "none"}, "notes_on_the_results": {"notes": ["Without the coupling, neither edge is a threefold level that lies clear of the other bands, so no split-off energy is given.", "Spins at the valence edge: the band's two branches lie within 1 meV of each other. Near Γ they have no splitting that is linear in k, or one with a coefficient under 0.05 eV Å.", "Spins at the conduction edge: the band's two branches lie 2.4 meV apart. The edge lies 0.009 Å⁻¹ from Γ, where time reversal makes them meet, and under 1 meV lower than the band there. Near Γ they part by 2αk, with a linear coefficient α of 0.13 eV Å across [0 0 1] and next to nothing along it. The spins circle round the point at right angles to k, in Rashba's pattern. Their component along any one axis makes up at most 50% of their squared length, with each direction of k weighted by its splitting squared. Rashba's pattern makes up 100% of the spins' squared length, with the same weights."]}, "run_times": {"this_property": ["r²SCAN+SOC single point with band energies (20 atoms, 36 k-points, with a search for the band edges over many further k-points): 7.8 min on 16 vCPUs (Intel Xeon)."]}}